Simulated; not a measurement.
{"title": "A matched pair for the selective deposition of Al₂O₃: AlMe₃, with aniline as the inhibitor, on Cu(111) and on SiO₂", "precursor": "AlMe₃ [trimethylaluminium]", "inhibitor": "aniline", "co-reactant": "H₂O [water]", "series": ["Selective deposition: each precursor, after aniline, on two surfaces. The first is bare Cu(111), and the second is amorphous SiO₂ with 4.1 OH per nm²", "Selective deposition: AlMe₃ [trimethylaluminium], after each inhibitor, on two surfaces. The first is bare Cu(111), and the second is amorphous SiO₂ with 4.1 OH per nm²"], "method": "Plane-wave PAW DFT, on periodic slabs. Learned potentials quenched any glass and proposed the poses and paths, and r²SCAN+rVV10 refined the lowest, so it gives the structures, bond lengths and charges. The other functionals' energies are single points on those structures, with hybrids only where the slab has a gap. A lower pose or path may exist, and only a few sorts of first reaction were searched. On a layer those were up to three sorts at what is left of the surface, and one attack on the inhibitor.", "known_errors": "Such calculations failed our test of whether they predict a measured selectivity. A kinetic rule, which we fixed beforehand, turned their energies into a call of growth on one surface, on the other, or with no selectivity. It was right for 22 of 50 published cases (44%), where always saying “no selectivity” is right for 25. Of the 25 selective cases it got 6 and had 3 backwards, and it called 9 of the other 25 selective. Where all the functionals agreed it was right for 19 of 38. On 24 further cases it got 11, as does that same guess. This tests the slabs, the energies and that rule together, and says nothing of any one energy's accuracy. The simpler comparisons of rates that are given here weren't tested themselves, and neither they nor the methods' agreement should be read as a forecast of whether or where a film grows. Each surface is one small, ideal patch, which is taken to stay as it is. A rate is that of the most reactive site that was found, however scarce, so a face with few such sites can seem as reactive as one with many. Steps, grain boundaries, dirt, later reactions, the precursor's decomposition in the gas and the growth of nuclei are left out, so a ratio of first steps' rates isn't a film's selectivity. This method's transition states missed our check against measurements: r²SCAN+rVV10 put 18 of 19, mostly of small molecules on silicon and metals, lower against the gas than experiments do, and was off by 0.38 eV on average (76% of their mean size, or 3.7 decades in a rate at 250 °C), and rev-vdW-DF2 by 0.30 eV (59%). A second check judged r²SCAN+rVV10's mean errors by pass marks that we fixed beforehand. Its measurements are mostly of small molecules, and its desorptions mostly of weakly bound ones, near 200 K. The 55 free-energy barriers to desorption from metals were 22% off, mostly too high, which passes, but is no better than guessing one value for all (rev-vdW-DF2 was 30% off, mostly too low, and misses). Without Au and Ag r²SCAN+rVV10's error is 32%, which would miss. The 31 on bare oxides and graphite were 18% off, which passes (rev-vdW-DF2 was 29% off, and misses). The 20 prefactors of desorption were 1.5 decades off, mostly too high, which only just passes, but is no better than guessing one value for all. The 16 free-energy barriers to a first reaction on metals were 26% off, mostly too low, which misses (rev-vdW-DF2 was 26% off, mostly too low, and misses). The 14 free-energy barriers to a layer's decomposition on metals were 51% off, mostly too high, which misses, and is no better than guessing one value for all (rev-vdW-DF2 was 50% off, and misses). The worst was four times too high, in a perfect layer that left its fragments no free site, and 3 more layers gave no value. The 10 chances that a precursor reacts at a collision were 4.2 decades off, too high in 8, which misses, and is no better than guessing one value for all (rev-vdW-DF2 was 4.0 decades off, too high in 8, and misses). About half of those references are our estimates from the dose that saturates a face, whereas the calculation is for its best site. The 12 chances that H₂ or CH₄ reacts at a collision with a metal were 1.6 decades off, too high in 12, which passes (rev-vdW-DF2 was 1.0 decades off, too high in 10, and passes). The 43 full layers' densities were 27% off, which misses. On metals the outcome was right for 42 of 43 molecules that react on heating, and 18 of 27 that leave whole, which misses. Another 5 of its slowest cases hadn't ended. No rate was checked for a precursor of Mo, Ru or Hf, on a native oxide, or for any precursor on a layer. The SiO₂ slab isn't in its lowest form. The values here count from the slab as it was prepared, unless they say otherwise.", "definitions": "Energies are electronic ones, in eV, with no zero-point term. A binding energy, a top and a reaction energy count from the surface and the molecule apart, and are negative where they lie lower. A reaction's top is its highest saddle, or what stands in for one, and its products may lie higher still. Its barrier is that top above the whole molecule's bound state, as it's given. No barrier was searched between that state and the gas or a path's start, so the desorption barrier is taken as the binding's size. A reaction's values are those of the site where its path was followed, and its product may lie lower at another. A table of the fastest reaction's rates takes each method's own fastest at each temperature. But on a layer each reaction's way in from the gas was followed too, and gives the top where it's the harder step. A layer's loss counts from the intact layer, with any co-reactant apart. It's that of one of the better-held molecules, so a weaker one may go sooner, and the last ones later. A method that has no value for it is given r²SCAN+rVV10's in the fates. Those and the uptakes are a freshly dosed layer's, before any co-reactant. A star marks what is bound to the surface, and ·H a molecule or ligand that has taken up a hydrogen.", "rates": {"about": "Rates are by transition-state theory, from each named method's energies on r²SCAN+rVV10's structures, with a value for each temperature. The spread is the range of the methods' logarithms. rev-vdW-DF2 and optB88-vdW are close kin, so their agreement shows little. Gases are ideal, with their translation, rigid rotation, symmetry number and spin. Calculated vibrations are r²SCAN+rVV10's harmonic ones, of the whole molecule and of the surface's light atoms that it engages. A small imaginary one counts as real, and any under 50 cm⁻¹ is raised to that. Estimated vibrations come from a rule of ours, which turns a gas's rigid motions into soft vibrations and is fitted to calculated ones, so their prefactors are only typical ones. On 919 calculated states, most of them outside that fit, it misses the free energy's thermal part by 12% on average (about 13-fold in a rate at 280 °C), and by far more with bulky ligands, so it's shifted to match a like calculated state where there is one. For a bulky precursor that is bonded or reacting on an insulator's layer, that shift instead comes from fits of ours to how tightly its structure is held, made on about 4,000 calculated states. With each face left out in turn, they miss those states' thermal part by 5% on average (about threefold in a rate at 250 °C). They're less sure in the most crowded states, and at a top that is no saddle. On a conductor's layer the same fits are used, and are less sure, since they were made on insulators. They're corrected there by half of their mean miss on the clean face, for that precursor or else for others. Every site is taken to cover 0.2 nm², to match the calculated one, to ignore its neighbours and to trap each molecule that strikes it while it's empty. Desorption follows from that by detailed balance. “At once” marks a constant over kT/h, about 10¹³ s⁻¹, where this theory fails and no spread is given. A reaction's rate is how fast an unreacted site is converted for good, if that were its only reaction. A product can fall back until its by-product leaves, or until a further step uses it up, which is assumed to take a second. Only the time that a site spends unreacted is counted, so a rate can exceed that step's. A layer's group that leaves as a molecule counts as lost only once it's in the gas. An H atom that splits off an arriving molecule on a metal is assumed not to return. The rate includes the wait for a molecule, so it can't exceed the collisions, and methods that all reach that limit may still differ on the barrier. Tunnelling, other conformers and a weakly bound molecule's free gliding are left out, so the spread isn't the whole error. These are single steps on an ideal face, and not rates of growth.", "celsius": [150, 250, 350], "pressures_Pa": {"precursor": 10, "inhibitor": 100, "co-reactant": 100}}, "surfaces": {"Cu(111)": {"is": "bare Cu(111)", "work_function_eV": {"r²SCAN+rVV10": 4.93}}, "SiO₂": {"is": "amorphous SiO₂ with 4.1 OH per nm²", "note": "This is one patch of 1.5 nm² of one glass, whose sites differ from each other and from other patches'. It has strained small rings, and hollows about 5 Å deep.", "slab's_band_edges_from_the_vacuum_eV": {"r²SCAN+rVV10": {"highest_filled": -8.15, "lowest_empty": -1.93}, "HSE06-D3(BJ)": {"highest_filled": -9.09, "lowest_empty": -1.75}}}}, "precursor_on_the_clean_surfaces": {"Cu(111)": {"cell": "0.88 nm², 64 atoms before the gas, 4×4 k-points and 510 eV", "whole_molecule": {"held_by": "3 bonds between its Al and the face's Cu and 1 bond between its C and the face's Cu", "shortest_distances_Å": {"its Al to the face's Cu": 2.52, "its C to the face's Cu": 2.2}, "its_most_stretched_bond": "Al–C, by 9%", "binding_energy_eV": {"r²SCAN+rVV10": -1.1, "rev-vdW-DF2": -0.74, "optB88-vdW": -0.77, "spread": "0.36 eV (33%)"}, "vibrations": "calculated", "desorption": {"log10_prefactor_per_second_at_250_C": 17.0, "log10_rate_constant_per_second": {"r²SCAN+rVV10": [4.9, 7.2, 8.8], "rev-vdW-DF2": [9.2, 10.7, 11.7], "optB88-vdW": [8.8, 10.4, 11.5], "spread": [4.3, 3.5, 2.9]}}}, "fastest_reaction_by_r²SCAN+rVV10_at_250_C": {"equation": "AlMe₃ → C₃H₈Al* + H*, by C–H scission", "doubts": ["Some of these results are doubtful; see the notes after them."], "sort": "scission of one of its C–H bonds", "lengths_at_its_top_Å": {"C–H, parting": 1.67}, "bader_charge_of_the_gas's_atoms_at_its_end_e": -0.49, "vibrations": "calculated", "log10_prefactor_per_second_at_250_C": 12.5, "notes_on_the_results": {"doubts": ["By r²SCAN+rVV10 at 250 °C its H could return within a second, so its rate holds only if that H is carried off."]}}, "other_reactions": [{"equation": "AlMe₃ → AlMe₂* + Me*", "doubts": ["Some of these results are doubtful; see the notes after them."], "notes_on_the_results": {"doubts": ["At 250 °C its product mostly falls back.", "Another proposed path, which might be lower, came to nothing in DFT."]}}]}, "SiO₂": {"cell": "1.45 nm², 101 atoms before the gas, 1×1 k-points and 540 eV", "whole_molecule": {"held_by": "1 bond between its Al and the face's O", "shortest_distances_Å": {"its Al to the face's O": 1.99}, "bader_charge_of_the_bound_molecule_e": 0.03, "binding_energy_eV": {"rev-vdW-DF2": -0.95, "optB88-vdW": -1.08, "HSE06-D3(BJ)": -1.1, "ωB97M-V": -1.09}, "vibrations": "calculated", "desorption": {"log10_prefactor_per_second_at_250_C": 18.2, "log10_rate_constant_per_second": {"r²SCAN+rVV10": [5.7, 8.1, 9.7], "rev-vdW-DF2": [8.0, 10.0, 11.3], "optB88-vdW": [6.4, 8.7, 10.2], "HSE06-D3(BJ)": [6.2, 8.5, 10.0], "ωB97M-V": [6.4, 8.6, 10.2], "spread": [2.3, 1.9, 1.6]}}}, "fastest_reaction_by_r²SCAN+rVV10_at_250_C": {"equation": "O–H* + AlMe₃ → O–AlMe₂* + CH₄", "sort": "exchange of its Me with the face's O–H", "lengths_at_its_top_Å": {"O–H, parting": 1.19, "Al–C, parting": 2.09, "H–C, forming": 1.46, "Al–O, forming": 2.98}, "reaction_energy_with_the_by_product_in_the_gas_eV": {"r²SCAN+rVV10": -2.43, "rev-vdW-DF2": -2.33, "optB88-vdW": -2.48, "HSE06-D3(BJ)": -2.44, "ωB97M-V": -2.39, "spread": "0.15 eV (6%)"}, "the_same_with_the_product_settled_to_a_lower_form_which_the_rates_do_not_use_eV": {"r²SCAN+rVV10": -2.74, "rev-vdW-DF2": -2.54, "optB88-vdW": -2.68, "HSE06-D3(BJ)": -2.66, "ωB97M-V": -2.68, "spread": "0.20 eV (7%)"}, "desorption_barrier_of_the_by_product_eV": {"r²SCAN+rVV10": 0.21, "rev-vdW-DF2": 0.2, "optB88-vdW": 0.3, "HSE06-D3(BJ)": 0.24, "ωB97M-V": 0.22, "spread": "0.10 eV (48%)"}, "vibrations": "calculated", "log10_prefactor_per_second_at_250_C": 12.9}, "other_reactions": [{"equation": "AlMe₃ → AlC₂H₆* + CH₃*", "r²SCAN+rVV10": {"reaction_energy_eV": -2.67}}]}}, "inhibitor_on_the_clean_surfaces": {"Cu(111)": {"cell": "0.88 nm², 64 atoms before the gas, 4×4 k-points and 510 eV", "whole_molecule": {"held_by": "1 bond between its N and the face's Cu", "shortest_distances_Å": {"its N to the face's Cu": 2.21}, "bader_charge_of_the_bound_molecule_e": 0.06, "binding_energy_eV": {"r²SCAN+rVV10": -1.18, "rev-vdW-DF2": -0.86, "optB88-vdW": -0.96, "spread": "0.32 eV (27%)"}, "vibrations": "calculated", "desorption": {"log10_prefactor_per_second_at_250_C": 17.2, "log10_rate_constant_per_second": {"r²SCAN+rVV10": [4.3, 6.8, 8.4], "rev-vdW-DF2": [8.1, 9.8, 11.0], "optB88-vdW": [6.9, 8.9, 10.2], "spread": [3.8, 3.0, 2.6]}}}, "fastest_reaction_by_r²SCAN+rVV10_at_250_C": {"equation": "aniline → NHPh* + H*, by N–H scission", "doubts": ["Some of these results are doubtful; see the notes after them."], "sort": "scission of its N–H bond", "lengths_at_its_top_Å": {"N–H, parting": 1.62}, "bader_charge_of_the_gas's_atoms_at_its_end_e": -0.78, "vibrations": "calculated", "log10_prefactor_per_second_at_250_C": 12.5, "notes_on_the_results": {"doubts": ["By r²SCAN+rVV10 at 250 °C its H could return within a second, so its rate holds only if that H is carried off.", "Its reaction energy is that of a lower form of the product, to which no way was calculated."]}}, "other_reactions": [{"equation": "aniline → C₆H₆N* + H*, by C–H scission"}]}, "SiO₂": {"cell": "1.45 nm², 101 atoms before the gas, 1×1 k-points and 540 eV", "whole_molecule": {"held_by": "1 hydrogen bond between its N and the face's H", "shortest_distances_Å": {"its N to the face's H": 1.73}, "bader_charge_of_the_bound_molecule_e": 0.11, "binding_energy_eV": {"r²SCAN+rVV10": -1.13, "rev-vdW-DF2": -1.03, "optB88-vdW": -1.3, "HSE06-D3(BJ)": -1.16, "ωB97M-V": -1.17, "spread": "0.27 eV (24%)"}, "vibrations": "calculated", "desorption": {"log10_prefactor_per_second_at_250_C": 17.4, "log10_rate_constant_per_second": {"r²SCAN+rVV10": [5.1, 7.5, 9.0], "rev-vdW-DF2": [6.3, 8.5, 9.9], "optB88-vdW": [3.1, 5.8, 7.7], "HSE06-D3(BJ)": [4.7, 7.2, 8.8], "ωB97M-V": [4.7, 7.1, 8.7], "spread": [3.2, 2.7, 2.2]}}}, "fastest_reaction_by_r²SCAN+rVV10_at_250_C": {"equation": "OH* + aniline → NHPh* + H₂O", "doubts": ["Some of these results are doubtful; see the notes after them."], "sort": "condensation of its N–H with the face's O–H group", "lengths_at_its_top_Å": {"N–H, parting": 1.34, "O–H, parting": 1.34, "Si–N, forming": 1.85, "H–O, forming": 1.18}, "desorption_barrier_of_the_by_product_eV": {"r²SCAN+rVV10": 0.5, "rev-vdW-DF2": 0.38, "optB88-vdW": 0.46, "HSE06-D3(BJ)": 0.39, "ωB97M-V": 0.47, "spread": "0.12 eV (24%)"}, "vibrations": "calculated", "log10_prefactor_per_second_at_250_C": 11.8, "notes_on_the_results": {"doubts": ["An approximate top stands in for its transition state, so its rate is rough.", "Its top is a saddle that a separate search of ours found, and wasn't converged again here."]}}, "other_reactions": [{"equation": "aniline → NHPh* + H*, by N–H scission, opening one of the face's Si–O bonds", "r²SCAN+rVV10": {"reaction_energy_eV": -0.46}, "notes_on_the_results": {"doubts": ["At 250 °C its product mostly falls back."]}}]}}, "inhibitor_layers": {"Cu(111)": {"form": "a layer of C₆H₆N from aniline, held by N–Cu bonds (aniline → C₆H₆N* + ½ H₂)", "height_Å": 6.4, "bonds_to_the_face": {"N–Cu": {"for_each_molecule": 2.0, "mean_Å": 2.04}}, "share_of_the_face_hidden_from_above": 1.0, "widest_opening_from_above_Å": 0.1, "widest_opening_with_one_missing_Å": 1.8, "energy_of_adding_the_first_eV": {"r²SCAN+rVV10": -0.46, "rev-vdW-DF2": -0.1, "optB88-vdW": -0.18, "spread": "0.36 eV (78%)"}, "loss_by_H₂O": {"equation": "C₆H₆N* + H₂O → aniline + OH*", "doubts": ["Some of these results are doubtful; see the notes after them."], "reaction_energy_with_the_by_product_in_the_gas_eV": {"r²SCAN+rVV10": 0.24, "rev-vdW-DF2": 0.18, "optB88-vdW": 0.34, "spread": "0.16 eV (67%)"}, "the_same_with_the_product_settled_to_a_lower_form_which_the_rates_do_not_use_eV": {"r²SCAN+rVV10": 0.1, "rev-vdW-DF2": 0.03, "optB88-vdW": 0.17, "spread": "0.14 eV (140%)"}, "vibrations": "calculated", "log10_rate_per_molecule_per_second": {"r²SCAN+rVV10": [0.7, 0.9, 1.0], "rev-vdW-DF2": [-0.9, -0.4, 0.0], "optB88-vdW": [-0.5, 0.0, 0.3], "spread": [1.6, 1.3, 1.0]}, "notes_on_the_results": {"doubts": ["The layer is crowded, in that its weakest molecule gains 0.6 eV less than a lone one in r²SCAN+rVV10. Any one molecule's loss can relieve that, so a fast loss may only thin the layer."]}}, "notes_on_the_results": {"doubts": ["At 200 °C, with the inhibitor at 100 Pa and what it gives off at 0.1 Pa, this layer's free energy is about 1.2 eV a cell above that of the clean face, by r²SCAN+rVV10 and a lone molecule's thermal terms. So it would fill only with more of the inhibitor, or less of that gas."]}}, "SiO₂": {"form": "a layer of C₆H₆N from aniline, held by N–Si bonds, in place of some of the face's OH (aniline + OH* → C₆H₆N* + H₂O)", "molecules_in_the_cell": 5, "molecules_per_nm2": 3.4, "height_Å": 3.9, "bonds_to_the_face": {"N–Si": {"mean_Å": 1.7}}, "hydrogen_bonds": {"the face's O–H to its N": {"for_each_molecule": 0.2, "mean_Å": 1.78}, "its N–H to the face's O": {"for_each_molecule": 0.2, "mean_Å": 2.17}}, "share_of_the_face_hidden_from_above": 0.81, "widest_opening_from_above_Å": 3.2, "widest_opening_with_one_missing_Å": 4.3, "energy_of_adding_the_first_eV": {"r²SCAN+rVV10": 0.11, "rev-vdW-DF2": 0.12, "optB88-vdW": -0.07, "HSE06-D3(BJ)": -0.05, "ωB97M-V": 0.0, "spread": "0.19 eV (173%)"}, "notes_on_the_results": {"doubts": ["By r²SCAN+rVV10 this form wouldn't be taken up in 100 s at 100 Pa and then stay for a second, between 100 and 300 °C, so the layer may not form.", "At 200 °C, with the inhibitor at 100 Pa and what it gives off at 0.1 Pa, this layer's free energy is about 0.4 eV a cell above that of a layer of 1 molecule, by r²SCAN+rVV10 and a lone molecule's thermal terms. So it would fill only with more of the inhibitor, or less of that gas."]}}}, "precursor_on_a_full_layer": {"SiO₂": "It wasn't calculated, since this layer isn't shown to stay at any of these temperatures, by any of the methods."}, "precursor_on_a_layer_with_one_molecule_missing": {"Cu(111)": {"note": "These take the layer as given, though r²SCAN+rVV10 doesn't show it to stay at 350 °C.", "cell": "1.48 nm², with 199 atoms in the slab and its layer, 2×2 k-points and a cutoff of 510 eV", "whole_molecule": {"held_by": "no bond or hydrogen bond, going by distances", "shortest_distances_Å": {"its Al to an inhibitor's C": 2.63}, "height_of_its_Al_above_the_undisturbed_layer's_highest_heavy_atom_Å": 1.9, "bader_charge_of_the_bound_molecule_e": -0.01, "binding_energy_eV": {"r²SCAN+rVV10": -0.57, "rev-vdW-DF2": -0.48, "optB88-vdW": -0.66, "spread": "0.18 eV (32%)"}, "vibrations": "estimated", "desorption": {"log10_prefactor_per_second_at_250_C": 15.9, "log10_rate_constant_per_second": {"r²SCAN+rVV10": [10.4, 11.5, 12.2], "rev-vdW-DF2": [11.5, 12.4, 12.9], "optB88-vdW": [9.3, 10.6, 11.4], "spread": [2.2, 1.8, 1.5]}}}, "fastest_reaction_by_r²SCAN+rVV10_at_250_C": {"equation": "[C₆H₆N]* + AlMe₃ → Me* + [C₆H₆N]AlMe₂, where the inhibitor's group is in square brackets", "doubts": ["Some of these results are doubtful; see the notes after them."], "sort": "an attack at the N that anchors the inhibitor, with a ligand going to the face's Cu", "lengths_at_its_top_Å": {"Al–C, parting": 1.99, "Al–N, forming": 2.57}, "reaction_energy_with_the_by_product_in_the_gas_eV": {"r²SCAN+rVV10": -0.13, "rev-vdW-DF2": -0.26, "optB88-vdW": -0.09, "spread": "0.17 eV (131%)"}, "desorption_barrier_of_the_by_product_eV": "The products lie under 0.1 eV higher apart than where the path ended, which may be a strained state.", "vibrations": "estimated", "log10_prefactor_per_second_at_250_C": 8.3, "notes_on_the_results": {"doubts": ["Its saddle wasn't followed down to the reactants and the products."]}}, "other_reactions": [{"equation": "AlMe₃ → C₃H₈Al* + H*, by C–H scission"}]}, "SiO₂": "It wasn't calculated, since this layer isn't shown to stay at any of these temperatures, by any of the methods."}, "run_times": {"about": "Measured hours of all the calculations that this pair draws on, most of which other records share. A card is a GPU.", "programs": ["dft", "dft", "PET-MAD-S 1.6.0", "simple-dftd3 1.7"], "r²SCAN+rVV10": {"core_hours": 1178.54}, "rev-vdW-DF2": {"core_hours": 209.61}, "optB88-vdW": {"core_hours": 184.74}, "HSE06-D3(BJ)": {"core_hours": 3.38, "card_hours": 0.13}, "ωB97M-V": {"core_hours": 9.04, "card_hours": 0.23}, "searches, and other runs": {"core_hours": 607.84, "card_hours": 0.25}}}